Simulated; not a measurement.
{"formula": "C13H13Cl3N2OPt", "space_group": "P-1", "property": "orbital make-up of the electronic states", "method": {"name": "r²SCAN+rVV10, with Löwdin's projections of the states", "program": "our DFT code", "known_error": "In our tests on 61 crystals, our DFT code and VASP agreed within 0.05 eV on a centre and 1 point on a share nine times in ten, but another choice of orbitals often changes a share by 10 to 60% of itself, and typically moves a centre by 0.1 eV, or by 0.3 for an early metal's d and 0.7 for a metal's p."}, "notes": ["Our DFT code projects the states on free atoms' orbitals, made orthogonal by Löwdin's method, and our own script averages over energy, so counts and shares are approximate.", "A shell's centre is the mean energy of the middle 80% of its filled states, over all its element's atoms, and its marks are the means around their 10% and 90% points. Its count includes its share of the bonds, so a formally empty shell has one too.", "What a shell has below the lowest energy that is counted, as in the 2s bands of N, O and F, is left out, so its count can be short.", "Energies are from the valence-band top, and states are counted down to −12 eV. A shell may have gaps between its marks, so its centre is a mean and needn't be a level. Weight in a distant band can pull a mark far out, and the centre too.", "The shares of the highest filled and the lowest empty state are means over any states that are degenerate with them. Those within 0.3 eV can differ, since a flatter band nearby can outweigh that state.", "The rest of the states lies in shells that aren't named, such as most elements' outer s, or in no orbital, as between the atoms. Most metals' empty p shells aren't projected on, so their neighbours' counts and shares take in part of that weight.", "These states are calculated without spin–orbit coupling, which would split Pt 5d.", "The remaining notes are on the crystal's structure and ground state.", "In a crystal of molecules, the gap in r²SCAN+rVV10 was typically 35 to 45% narrower than by G₀W₀ in our tests."], "structure": {"cell": {"a": 6.602, "b": 10.503, "c": 11.499, "alpha": 92.67, "beta": 106.06, "gamma": 107.02}, "sites": [["N", "2i", 0.0595, 0.4254, 0.2536], ["N", "2i", 0.1741, 0.7725, 0.9292], ["H", "2i", 0.0357, 0.2318, 0.7279], ["H", "2i", 0.1959, 0.6993, 0.4547], ["H", "2i", 0.1933, 0.038, 0.4586], ["H", "2i", 0.2199, 0.3942, 0.9179], ["H", "2i", 0.1931, 0.099, 0.6064], ["H", "2i", 0.2553, 0.4779, 0.4342], ["H", "2i", 0.2488, 0.9711, -0.004], ["H", "2i", 0.3557, 0.5365, 0.0719], ["H", "2i", 0.4445, 0.101, 0.5785], ["H", "2i", 0.447, 0.2042, 0.3616], ["H", "2i", 0.4651, 0.3772, 0.3865], ["H", "2i", 0.4393, 0.269, 0.7674], ["H", "2i", 0.4851, 0.0429, 0.8065], ["Pt", "2i", 0.0826, 0.2372, 0.2353], ["C", "2i", 0.0104, 0.329, 0.7326], ["C", "2i", 0.0807, 0.5444, 0.8437], ["C", "2i", 0.1135, 0.4196, 0.8389], ["C", "2i", 0.1221, 0.6347, 0.3678], ["C", "2i", 0.1551, 0.5111, 0.3578], ["C", "2i", 0.2004, 0.6514, 0.9471], ["C", "2i", 0.2825, 0.8782, 0.0158], ["C", "2i", 0.2816, 0.1142, 0.5386], ["C", "2i", 0.3211, 0.2533, 0.5044], ["C", "2i", 0.3392, 0.6344, 0.0564], ["C", "2i", 0.3657, 0.2736, 0.3857], ["C", "2i", 0.4275, 0.8684, 0.126], ["C", "2i", 0.4542, 0.7443, 0.1466], ["O", "2i", 0.3291, 0.3475, 0.5747], ["Cl", "2i", 0.0699, 0.0148, 0.2043], ["Cl", "2i", 0.1706, 0.8217, 0.6549], ["Cl", "2i", 0.3331, 0.2966, 0.1232]], "relaxed_in": "r²SCAN+rVV10", "starting_structure": "a measured one from the Crystallography Open Database"}, "values": {"filled_shells": {"N 2p": {"electrons_per_atom": 3.4, "centre_eV": -5.45, "lower_mark_eV": -9.8, "upper_mark_eV": -1.8}, "H 1s": {"electrons_per_atom": 0.7, "centre_eV": -5.45, "lower_mark_eV": -9.0, "upper_mark_eV": -3.1}, "Pt 5d": {"electrons_per_atom": 8.0, "centre_eV": -3.43, "lower_mark_eV": -6.2, "upper_mark_eV": -0.7}, "C 2p": {"electrons_per_atom": 2.7, "centre_eV": -4.98, "lower_mark_eV": -9.1, "upper_mark_eV": -1.7}, "O 2p": {"electrons_per_atom": 4.6, "centre_eV": -3.06, "lower_mark_eV": -6.4, "upper_mark_eV": -0.1}, "Cl 3p": {"electrons_per_atom": 5.4, "centre_eV": -1.85, "lower_mark_eV": -4.5, "upper_mark_eV": -0.6}}, "shares_within_0.3_eV_of_the_valence_band_top_percent": {"O 2p": 57, "C 2p": 23, "Cl 3p": 7, "Pt 5d": 6, "H 1s": 2, "N 2p": 2, "the rest": 4}, "shares_within_0.3_eV_of_the_conduction_band_bottom_percent": {"C 2p": 33, "Cl 3p": 24, "Pt 5d": 23, "N 2p": 13, "H 1s": 1, "the rest": 6}, "shares_of_the_highest_filled_state_percent": {"O 2p": 53, "C 2p": 23, "Cl 3p": 10, "Pt 5d": 7, "H 1s": 2, "N 2p": 2, "the rest": 3}, "shares_of_the_lowest_empty_state_percent": {"C 2p": 31, "Cl 3p": 26, "Pt 5d": 25, "N 2p": 9, "H 1s": 1, "the rest": 8}}, "ground_state": {"method": "r²SCAN+rVV10", "program": "our DFT code", "energy_above_hull_meV_per_atom": 231, "magnetic_order": "none"}, "run_times": {"this_property": ["Our DFT code, r²SCAN+rVV10 single point with density of states (66 atoms, 36 k-points, 270-point k-mesh for the density of states): 4.4 min on 16 vCPUs (Intel Xeon)."]}}